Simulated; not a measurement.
{"formula": "InRuO4", "space_group": "P2/c", "property": "electric field gradients and quadrupole couplings", "method": {"name": "r²SCAN", "program": "dft", "known_error": "In our tests on 74 crystals, none a known magnet or with a U, 83 quadrupole couplings lay typically 10% from the measured ones, but small ones can be far off, and in four salts with nearly degenerate d orbitals Fe's Mössbauer splittings were mostly 1.6 to 3 times too large."}, "notes": ["The gradients are for atoms at rest. Vzz is the tensor's principal value of largest size. A coupling is the size of eQVzz/h, for the isotope's tabulated quadrupole moment Q (Stone, IAEA, INDC(NDS)-0833, 2021). A site's number counts its element's sites in the structure's order.", "Spin–orbit coupling is left out, which can move the gradients at and beside In. In our tests it moved some heavy elements' by next to nothing, and Bi's in Bi₂Se₃ by over half.", "The gradients are those of the magnetic state, whose order, uneven filling of the orbitals or slight distortion can give a site a gradient or an asymmetry that the structure's symmetry forbids. Where it makes a site's atoms differ, the largest is given. An NQR line leaves out the hyperfine field of that order, which would split it.", "The remaining notes are on the crystal's structure and ground state.", "r²SCAN can choose the wrong magnetic order, or give one to a crystal that really has none."], "caution": "Some of these results are doubtful; see the notes after them.", "values": {"sites": {"In": {"Vzz_1e21_V_per_m2": 4.97, "asymmetry": 0.97, "isotope": "115In", "quadrupole_coupling_size_MHz": 92.9, "highest_NQR_line_MHz": 14.2}, "Ru": {"Vzz_1e21_V_per_m2": 1.69, "asymmetry": 0.1, "isotope": "101Ru", "quadrupole_coupling_size_MHz": 18.8, "highest_NQR_line_MHz": 5.62}, "O1": {"Vzz_1e21_V_per_m2": 6.93, "asymmetry": 0.99, "isotope": "17O", "quadrupole_coupling_size_MHz": 4.29, "highest_NQR_line_MHz": 1.14}, "O2": {"Vzz_1e21_V_per_m2": -7.85, "asymmetry": 0.38, "isotope": "17O", "quadrupole_coupling_size_MHz": 4.86, "highest_NQR_line_MHz": 1.42}}}, "structure": {"cell": {"a": 4.688, "b": 5.74, "c": 5.197, "beta": 92.83}, "sites": [["In", "2e", 0, 0.1725, 0.25], ["Ru", "2f", 0.5, 0.6535, 0.25], ["O", "4g", 0.2465, 0.1241, 0.6017], ["O", "4g", 0.2838, 0.3986, 0.0581]], "relaxed_in": "r²SCAN", "starting_structure": "a calculated one from the Open Quantum Materials Database"}, "ground_state": {"method": "r²SCAN", "program": "dft", "energy_above_hull_meV_per_atom": 0, "magnetic_order": "antiferromagnetic"}, "notes_on_the_results": {"notes": ["By Löwdin's projections, In's p orbital along the axis of Vzz holds 0.38 electrons, and the two across it 0.39 each on average. These counts move charge from anions to cations, so they compare only between sites with like neighbours, and to about 0.03 electron. In our tests an imbalance of under 0.2 electron followed the gradient poorly.", "Where the asymmetry is near 1, Vzz's sign and axis say little.", "The remaining notes are on the crystal's structure and ground state.", "Without a U, the gap in r²SCAN of a compound with moments on an open d shell can be several times too narrow.", "The ground state leaves out spin–orbit coupling, which is strong on Ru, and can change or remove the moments, and with them the order and any gap."]}, "run_times": {"this_property": ["r²SCAN single point with electric field gradients (12 atoms, 280 k-points, spin-polarised): 25 s on 16 vCPUs (AMD EPYC).", "r²SCAN single point (12 atoms, 280 k-points, spin-polarised): 27 s on 16 vCPUs (AMD EPYC).", "Together these used 14 vCPU-minutes."]}}